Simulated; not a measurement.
{"material": "amorphous SiO₂/largely crystalline HfO₂ with an oxide layer of Bi, at 3.6×10¹⁴ cations/cm²", "family": "thinner and thicker dipole layers between amorphous silica and largely crystalline hafnia", "design": {"dopant": "Bi", "codopant": null, "share": 50, "cations": 4}, "added_cations_1e14_per_cm2": {"Bi": 3.63}, "method": "Learned potentials made this structure. NEP89 quenched the two films, and PET-MAD relaxed them, and then, with every mass set to 25 u, melted the middle of the stack at 5000 K, held it at 3200 K for 4.5 ps, cooled it to 1400 K in 9 ps and then to 100 K, and relaxed it. r²SCAN at 500 eV (PAW, Γ point, dipole correction) then relaxed it for up to 12 steps, towards 0.12 eV/Å. Atoms tagged 0 stayed where the potentials put them, and those tagged 2 moved as one body. The undoped stacks' and crystalline oxides' values were calculated beforehand in the DFT code, with the same PAW files. A threshold shift is the vacuum step of a blank, which is the same stack with a layer of HfO₂, less this stack's. The blank's layer has as many cations as this one. What HSE06 adds to the blank is taken from a blank with eight. No cell was tested for whether bonds still join the silica to the hafnia.", "check_against_measurements": "At this dose the method failed its check. With La, Al and Y, mean shifts from the blank were 0.165 V off, where predicting no shift gives 0.166, though the three came out in the measured order. From the stack with no layer, which wasn't the check's zero, they were 0.05 V off. The measured values were interpolated or scaled from other doses, and the other elements and quantities are unchecked at this one. No measured shift was compared for Bi.", "limits": "There is no silicon channel, gate metal or fixed charge, and the layer was put at the interface by hand. The potentials have no explicit long-range electrostatics. PET-MAD's energies favour large dipoles more than r²SCAN's do, so it probably exaggerates differences between layers. The slab's free faces can set its gap. The melt's height is fixed by an assumed volume for each oxide, which the added thickness mostly repeats.", "note": "This is one small glass. Its step scatters from glass to glass by 0.6 to 1.2 V, depending on the layer, so only the mean of many is a prediction. A state's shares are as the DFT code divides it among the atoms, and another division would give other shares.", "zero_of_the_shifts": "The blank only adds HfO₂ to HfO₂, which should shift nothing, yet its vacuum step lies 0.21 ± 0.05 V from that of the stack with no layer, for an unknown cause. So the zero of these shifts is unsure by about that much, and those from the blank were mostly more negative than the measured ones.", "threshold_shift_of_all_cells_V": {"mean": -0.483, "standard_error": 0.069, "cells": 128, "mean_from_the_stack_with_no_layer": -0.269}, "r2SCAN": {"vacuum_step_hafnia_less_silica_eV": -1.362, "slab_gap_eV": 3.958, "highest_filled_state_shares": {"O": 0.95, "Si": 0.0, "Hf": 0.04, "Bi": 0.01}, "lowest_empty_state_shares": {"O": 0.44, "Si": 0.02, "Hf": 0.03, "Bi": 0.5}, "threshold_shift_V": -1.113, "largest_force_left_eV_per_angstrom": 0.115, "dopants": {"Bi": {"effective_coordination_number": 3.09, "oxygen_bond_angstrom": 2.145, "share_of_its_oxygens_on_Si": 0.5, "share_of_its_oxygens_on_Hf": 0.5}}, "Si_O_Si_bridges": 44, "oxygens_on_one_Si": 8, "O_O_bonds": 0}, "structure_from_the_learned_potentials": {"cell_angstrom": [10.5, 10.5, 28.0], "elements": "O O O O O O Si Si Si O O O Si O Si Si Si Si O O O O O Si O O O Si O O Si O O O Si O O O Si O O Si O O O O O Si Si O Si O O O O O Si O O Si O Si O Si Si Si O O Si O O O O Hf Hf O Hf Hf O O Hf O O O Hf O O O O O O O Hf O Hf O O O O O Hf Hf O O O Hf Hf Hf O Hf O Hf O O O Hf O Hf O O O O O Hf O O O O O Hf O O Hf O Hf O O O Hf O O Hf Hf O O O Bi O O Bi O Bi O Bi", "tags": "1100110000001101000110000111010110110110110000010000101110000101010101111222211212222121212221212122212221121111211212122121111222121111111122121111111111", "positions_angstrom": [[1.168, 5.15, 12.801], [3.023, 5.829, 10.823], [2.245, 6.961, 5.907], [9.739, 0.756, 5.12], [1.999, 0.666, 10.81], [7.71, 9.877, 9.353], [4.377, 3.445, 6.688], [8.325, 4.834, 6.469], [2.793, 5.748, 6.835], [3.972, 4.904, 6.056], [1.731, 2.239, 8.758], [9.006, 8.667, 5.448], [3.465, 0.754, 14.685], [4.28, 9.176, 12.469], [6.05, 4.673, 8.696], [5.066, 8.882, 11.115], [5.438, 9.182, 6.524], [8.047, 7.608, 6.245], [8.058, 1.578, 6.891], [3.025, 2.961, 11.043], [4.038, 8.072, 10.164], [2.16, 9.079, 7.658], [0.265, 2.458, 6.697], [9.608, 6.411, 8.48], [4.755, 3.789, 8.248], [6.899, 3.948, 9.884], [2.923, 7.083, 13.219], [0.871, 10.105, 11.203], [3.973, 8.956, 5.849], [7.383, 4.599, 12.544], [6.451, 1.424, 6.769], [6.418, 8.029, 11.408], [9.807, 2.602, 13.361], [10.213, 9.863, 7.327], [9.682, 2.015, 11.86], [0.317, 2.699, 10.906], [1.187, 9.284, 5.25], [5.447, 5.983, 9.442], [3.995, 2.983, 12.361], [9.506, 5.06, 7.581], [9.16, 6.439, 10.029], [2.672, 5.647, 12.434], [5.422, 9.258, 8.168], [1.712, 4.614, 7.307], [3.032, 2.526, 6.574], [6.487, 8.022, 6.118], [5.645, 2.652, 6.057], [3.931, 6.551, 9.654], [9.346, 2.083, 6.031], [3.34, 6.514, 8.148], [2.411, 8.58, 6.122], [6.914, 4.845, 7.315], [3.777, 9.326, 17.174], [8.411, 7.38, 7.854], [1.503, 9.03, 12.221], [0.397, 9.376, 9.823], [1.78, 2.209, 10.363], [0.404, 7.352, 8.251], [8.251, 6.157, 5.532], [1.647, 2.975, 7.329], [6.047, 0.08, 5.965], [2.869, 8.71, 13.089], [5.942, 1.275, 8.302], [6.985, 3.478, 11.445], [10.173, 9.781, 5.706], [6.184, 10.362, 9.09], [8.738, 3.546, 5.547], [5.389, 10.35, 10.498], [0.667, 8.96, 8.271], [3.704, 4.476, 12.986], [10.045, 0.387, 11.797], [3.593, 1.772, 13.382], [5.86, 5.21, 15.256], [2.042, 4.475, 21.347], [9.04, 4.469, 21.354], [0.291, 0.334, 21.056], [0.296, 7.058, 22.449], [7.313, 8.056, 18.656], [5.503, 9.438, 19.175], [7.294, 5.584, 21.069], [9.04, 0.232, 17.501], [7.294, 0.335, 21.063], [5.545, 5.915, 22.88], [0.275, 3.055, 20.865], [3.792, 1.806, 22.448], [0.403, 6.619, 17.15], [2.041, 0.666, 22.866], [3.767, 4.136, 17.219], [5.539, 3.103, 22.833], [0.172, 9.423, 17.104], [2.051, 8.358, 22.812], [3.81, 8.308, 20.86], [0.287, 1.807, 22.448], [2.051, 6.819, 19.102], [3.801, 7.061, 22.448], [3.693, 6.602, 17.133], [9.046, 8.356, 22.826], [9.088, 4.92, 15.125], [2.047, 5.919, 22.872], [2.034, 3.105, 22.815], [5.546, 9.72, 21.344], [0.297, 8.091, 18.702], [9.042, 0.66, 22.873], [3.795, 0.335, 21.054], [5.551, 8.357, 22.823], [7.253, 2.827, 18.748], [5.37, 0.23, 17.498], [5.545, 4.47, 21.356], [5.61, 1.697, 19.017], [3.941, 2.919, 18.792], [2.041, 3.968, 19.206], [5.471, 5.509, 17.241], [5.537, 0.66, 22.871], [7.384, 6.598, 17.052], [2.017, 9.376, 19.137], [7.29, 1.807, 22.456], [9.407, 1.616, 16.017], [9.042, 9.72, 21.346], [0.359, 4.138, 17.211], [9.049, 5.913, 22.877], [3.8, 3.056, 20.867], [7.34, 9.494, 17.246], [3.798, 5.582, 21.064], [2.005, 0.009, 17.202], [4.857, 0.711, 15.515], [5.618, 4.263, 19.079], [7.506, 3.986, 17.082], [9.033, 3.104, 22.831], [7.288, 3.053, 20.87], [2.044, 9.724, 21.34], [9.101, 9.45, 19.213], [0.292, 5.581, 21.063], [3.798, 8.045, 18.71], [3.49, 1.201, 17.988], [0.138, 2.911, 18.791], [9.006, 4.277, 19.161], [8.142, 2.291, 11.428], [9.068, 6.941, 18.888], [2.064, 5.452, 17.667], [5.571, 6.948, 18.766], [0.29, 8.306, 20.863], [7.298, 7.06, 22.455], [9.103, 5.5, 17.413], [7.3, 8.305, 20.865], [0.765, 1.23, 18.134], [2.212, 1.223, 15.599], [0.476, 3.933, 14.444], [8.919, 1.701, 18.926], [2.876, 9.697, 14.372], [7.71, 2.577, 15.37], [7.062, 1.449, 17.083], [8.38, 8.388, 10.72], [5.546, 2.844, 11.912], [7.364, 5.988, 14.138]]}, "structure_after_r2SCAN": {"cell_angstrom": [10.5, 10.5, 28.0], "elements": "O O O O O O Si Si Si O O O Si O Si Si Si Si O O O O O Si O O O Si O O Si O O O Si O O O Si O O Si O O O O O Si Si O Si O O O O O Si O O Si O Si O Si Si Si O O Si O O O O Hf Hf O Hf Hf O O Hf O O O Hf O O O O O O O Hf O Hf O O O O O Hf Hf O O O Hf Hf Hf O Hf O Hf O O O Hf O Hf O O O O O Hf O O O O O Hf O O Hf O Hf O O O Hf O O Hf Hf O O O Bi O O Bi O Bi O Bi", "tags": "1100110000001101000110000111010110110110110000010000101110000101010101111222211212222121212221212122212221121111211212122121111222121111111122121111111111", "positions_angstrom": [[1.243, 5.114, 12.794], [3.018, 5.853, 10.803], [2.245, 6.961, 5.907], [9.739, 0.756, 5.12], [2.079, 0.66, 10.804], [7.735, 9.876, 9.298], [4.377, 3.445, 6.688], [8.325, 4.834, 6.469], [2.793, 5.748, 6.835], [3.972, 4.904, 6.056], [1.731, 2.239, 8.758], [9.006, 8.667, 5.448], [3.546, 0.803, 14.51], [4.342, 9.147, 12.484], [6.05, 4.673, 8.696], [5.117, 8.863, 11.118], [5.438, 9.182, 6.524], [8.047, 7.608, 6.245], [8.058, 1.578, 6.891], [3.133, 2.982, 10.918], [4.074, 8.076, 10.165], [2.16, 9.079, 7.658], [0.265, 2.458, 6.697], [9.608, 6.411, 8.48], [4.755, 3.789, 8.248], [6.965, 3.926, 9.798], [2.96, 7.066, 13.225], [0.949, 10.097, 11.184], [3.973, 8.956, 5.849], [7.557, 4.535, 12.398], [6.451, 1.424, 6.769], [6.468, 8.003, 11.387], [9.767, 2.576, 13.273], [10.213, 9.863, 7.327], [9.731, 1.979, 11.783], [0.416, 2.692, 10.926], [1.187, 9.284, 5.25], [5.449, 5.964, 9.463], [4.094, 3.005, 12.237], [9.506, 5.06, 7.581], [9.164, 6.45, 10.029], [2.72, 5.637, 12.413], [5.422, 9.258, 8.168], [1.712, 4.614, 7.307], [3.032, 2.526, 6.574], [6.487, 8.022, 6.118], [5.645, 2.652, 6.057], [3.939, 6.559, 9.649], [9.346, 2.083, 6.031], [3.34, 6.514, 8.148], [2.411, 8.58, 6.122], [6.914, 4.845, 7.315], [3.918, 9.289, 16.897], [8.411, 7.38, 7.854], [1.571, 8.997, 12.177], [0.436, 9.385, 9.814], [1.859, 2.2, 10.348], [0.404, 7.352, 8.251], [8.251, 6.157, 5.532], [1.647, 2.975, 7.329], [6.047, 0.08, 5.965], [2.916, 8.689, 13.077], [5.942, 1.275, 8.302], [7.087, 3.426, 11.333], [10.173, 9.781, 5.706], [6.202, 10.358, 9.08], [8.738, 3.546, 5.547], [5.448, 10.33, 10.507], [0.667, 8.96, 8.271], [3.793, 4.474, 12.899], [10.117, 0.361, 11.772], [3.657, 1.758, 13.185], [6.02, 5.189, 14.975], [2.174, 4.428, 21.05], [9.171, 4.421, 21.056], [0.422, 0.286, 20.758], [0.427, 7.011, 22.151], [7.448, 8.021, 18.364], [5.635, 9.389, 18.891], [7.425, 5.537, 20.771], [9.192, 0.214, 17.23], [7.425, 0.288, 20.765], [5.676, 5.867, 22.582], [0.406, 3.008, 20.567], [3.923, 1.758, 22.151], [0.535, 6.576, 16.872], [2.172, 0.618, 22.568], [3.912, 4.096, 16.921], [5.67, 3.056, 22.536], [0.3, 9.373, 16.794], [2.182, 8.311, 22.514], [3.941, 8.26, 20.563], [0.418, 1.759, 22.15], [2.186, 6.779, 18.817], [3.932, 7.013, 22.151], [3.825, 6.57, 16.839], [9.178, 8.308, 22.528], [9.235, 4.889, 14.934], [2.178, 5.871, 22.574], [2.165, 3.058, 22.517], [5.677, 9.673, 21.047], [0.423, 8.053, 18.406], [9.174, 0.613, 22.576], [3.926, 0.288, 20.756], [5.682, 8.309, 22.526], [7.374, 2.78, 18.467], [5.495, 0.203, 17.248], [5.676, 4.422, 21.059], [5.724, 1.659, 18.743], [4.058, 2.883, 18.5], [2.169, 3.932, 18.904], [5.6, 5.465, 16.954], [5.668, 0.613, 22.574], [7.527, 6.58, 16.759], [2.14, 9.341, 18.828], [7.421, 1.759, 22.158], [9.522, 1.646, 15.779], [9.173, 9.672, 21.049], [0.491, 4.09, 16.923], [9.18, 5.866, 22.58], [3.931, 3.009, 20.57], [7.477, 9.475, 16.978], [3.929, 5.535, 20.766], [2.126, -0.037, 16.915], [4.962, 0.735, 15.287], [5.743, 4.22, 18.792], [7.605, 3.958, 16.807], [9.164, 3.056, 22.534], [7.419, 3.006, 20.573], [2.175, 9.677, 21.043], [9.243, 9.412, 18.917], [0.423, 5.534, 20.765], [3.935, 8.002, 18.418], [3.587, 1.146, 17.76], [0.264, 2.858, 18.505], [9.14, 4.227, 18.866], [8.211, 2.215, 11.274], [9.199, 6.905, 18.609], [2.202, 5.43, 17.378], [5.709, 6.905, 18.465], [0.421, 8.258, 20.565], [7.429, 7.013, 22.158], [9.228, 5.462, 17.138], [7.431, 8.257, 20.568], [0.837, 1.154, 17.843], [2.318, 1.345, 15.416], [0.593, 3.772, 14.371], [9.038, 1.662, 18.663], [2.875, 9.735, 14.324], [7.795, 2.56, 15.099], [7.192, 1.412, 16.818], [8.412, 8.42, 10.685], [5.648, 2.839, 11.831], [7.564, 5.975, 13.912]]}, "run_times": ["melt and quench of 2 cells with the learned potential PET-MAD, 64 runs (154 atoms): 1,754 to 5,091 s each on 4 vCPUs (AMD EPYC, Intel Xeon).", "r²SCAN relaxation, 128 runs (154 atoms): 95 to 1,143 s each on 16 vCPUs (AMD EPYC, Intel Xeon).", "HSE06 single point, 4 runs (154 atoms): 344 to 1,081 s each on 16 vCPUs (AMD EPYC, Intel Xeon)."]}